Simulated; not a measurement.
{"formula": "NbV2Sn", "space_group": "Ama2", "property": "magnetocrystalline anisotropy and orbital moments", "method": {"name": "r²SCAN with spin–orbit coupling, in the projected form, by second variation, summed by tetrahedra, without the spins' canting", "program": "dft", "known_error": "On 20 ferromagnetic metals in our tests, given their measured structures and orders, it had the measured easy direction for 16 and the anisotropy constant within a factor of two for 10, but another order can reverse its sign. r²SCAN has no unique form for spins that can tilt. On 60 random magnets with small cells, in the DFT code but with smearing, older PAW data and coarser k-meshes, the spin–orbit part in its multicollinear form, which we trust less, differed from the projected form's by a median of 21%, and had the other sign for 6."}, "notes": ["In the calculated order, spins are opposed in all of the V1–V1 pairs at 2.55 Å and in half of the V1–V2 pairs at 3.03 Å. An element's sites are numbered as they come in the structure. The real crystal's pattern can be another.", "The anisotropy is for 0 K, and includes the dipolar energy. We haven't tested the orbital moments against measurements.", "The remaining notes are on the crystal's structure and ground state.", "r²SCAN can give a metal moments that are too large, or that the real one lacks, and can choose the wrong order."], "caution": "Some of these results are doubtful; see the notes after them.", "values": {"anisotropy_constant_MJ_per_m3": 0.032, "anisotropy_energy_meV_per_magnetic_atom": 0.0066, "easy_axis": "[−0.61 1 0]", "hard_axis": "[1 0.31 0]", "direction_is_clear_of_the_k_point_error": false, "spin_magnetisation_T": 0.18, "orbital_moments_μB": {"spins along [−0.61 1 0]": {"Nb": -0.008, "V1": -0.028, "V2": -0.024}, "spins along c": {"Nb": -0.007, "V1": -0.025, "V2": -0.025}}}, "structure": {"cell": {"a": 5.103, "b": 7.195, "c": 7.282}, "sites": [["Nb", "4b", 0.25, 0.122, 0], ["V", "4a", 0, 0, 0.3615], ["V", "4b", 0.25, 0.3678, 0.2568], ["Sn", "4b", 0.25, 0.237, 0.6221]], "relaxed_in": "r²SCAN", "starting_structure": "a calculated one from the Open Quantum Materials Database"}, "ground_state": {"method": "r²SCAN", "program": "dft", "energy_above_hull_meV_per_atom": 44, "magnetic_order": "ferrimagnetic"}, "notes_on_the_results": {"notes": ["Spin–orbit coupling is added to the collinear state by second variation. In r²SCAN the spin moments within atomic spheres are Nb −0.20; V1 1.42 and −1.35; V2 1.06 μB.", "The easiest direction comes out as [−0.61 1 0]. Spins along c cost 0.0066 meV per magnetic atom more, and along [1 0.31 0], the hardest, 0.0283. The barrier between the first two is K = 0.032 MJ/m³, to within about 0.043 from the k-points and how they are summed. K is too near its error, so which direction is easier isn't settled. The order has less symmetry than the crystal, and these directions are for one of its domains.", "In meV per magnetic atom, the energy along c less that along [−0.61 1 0] is made of +0.0068 from spin–orbit coupling in second variation with smearing, +0.0016 from removing the smearing and −0.0017 from the dipolar fields between the atoms (without a sample's shape). Half the change in each element's spin–orbit energy is Nb +0.0054, V +0.0029, Sn −0.0020. That splits what two elements cause together equally between them, and would add up to the first part if second order were exact.", "Orbital moments are means over a site's atoms, projected on orthogonalised (Löwdin) atomic orbitals, in second variation, and positive where parallel to the atom's spin.", "The anisotropy field 2|K|/M would be 0.45 T and the hardness 1.14, but no field, magnetic hardness or energy product is given as a value, since K's sign isn't settled.", "The dipolar part is summed over the spin density of the run without spin–orbit coupling. It leaves out each atom's field on itself, taking an atom to be all the points that lie nearest to it. With touching spheres as the atoms, it would be −0.0018 meV per magnetic atom, in place of −0.0017.", "In its projected form, r²SCAN sees the spin density only along the direction that is being tested, so a tilt of the spins away from that direction has no exchange field. Symmetry lets the spins cant when they lie along some of these directions. The projected form leaves out the energy of that canting, which can exceed the whole anisotropy, and reverse its sign.", "The finest k-mesh has 2,304 points. The directions' energies are summed on it by tetrahedra, which have no smearing but converge more slowly with the k-mesh. The density, the spin and orbital moments and the elements' shares have a Gaussian smearing of 0.1 eV. The PAW data and the cutoff, of 429 eV, are the defaults of the DFT code.", "The remaining notes are on the crystal's structure and ground state.", "In its magnetic order, a distortion strains the crystal by up to 0.3% and shifts atoms by up to 0.05 Å, which is averaged out in the structure that is given."]}, "run_times": {"this_property": ["r²SCAN single point (8 atoms, 288 k-points, spin-polarised): 30 s on 4 vCPUs (Intel Xeon).", "NumPy and SciPy, dipolar sum over the spin density: 3 s on 4 vCPUs (Intel Xeon).", "r²SCAN single point with force-theorem magnetic anisotropy, continued from the converged state (8 atoms, 288 k-points, 2,304-point k-mesh for the non-self-consistent bands, spin-polarised): 7.0 min on 4 vCPUs (Intel Xeon).", "Together these used 30 vCPU-minutes."]}}